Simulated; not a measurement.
{"formula": "SrCu4Bi", "space_group": "F-43m", "property": "optical response and colour of a metal", "method": {"name": "r²SCAN", "program": "dft", "known_error": "In our tests on 21 metals, its reflectance near 633 nm missed the measured one by 4 percentage points in the median, but by 19 to 28 in copper, TiN and AuAl₂, and in an earlier test by 38 in VN."}, "notes": ["The spectrum is that of independent particles, without local fields or spin–orbit coupling. The free electrons' damping isn't calculated, but taken as 0.1 eV. The transitions between bands are smeared by 0.1 eV, and their lifetimes, which would smooth peaks and dips, are left out.", "A reflectance is a flat surface's at normal incidence, and the colour is that of its mirror reflection in daylight. They and ε are means over polarisations. The film is free-standing and has that mean ε, and the sunlight is AM1.5G. The sphere is far smaller than the wavelength, and a value for a range is a mean over photon energy. The dip is the lowest clear local minimum from 390 to 750 nm, and its place is only rough.", "r²SCAN puts the filled d bands of Cu too high, so any transitions from them begin too low, in a true metal by some tenths of an eV.", "The lowest plasmon is taken as the first energy at which ε₁ rises through zero with an ε₂ under 2, or under 5 if that zero is sharp. The strongest peak of energy loss can lie far higher. Over 8 eV ε₁ often grazes zero, so the plasmon can be many eV wide, and another zero could have counted. Its energy hasn't been tested against measurement."], "values": {"unscreened_plasma_energy_of_free_electrons_eV": 3.85, "lowest_plasmon_eV": 11.5, "interband_onset_eV": 0.67, "reflectance_percent": {"450 nm": 59, "550 nm": 56, "633 nm": 53, "650 nm": 58}, "permittivity_at_633_nm": {"ε1": -1.9, "ε2": 17}, "dip_in_reflectance": {"wavelength_nm": 600, "reflectance_percent": 49}, "interband_ε2": {"0.5 eV": 0.0, "0.75 eV": 5.1, "1 eV": 35, "1.25 eV": 50, "1.5 eV": 41, "2 eV": 17, "3 eV": 13, "5 eV": 6.5}, "plasmonic_quality_−ε1/ε2_at_633_nm": 0.11, "colour_CIELAB": {"L*": 79, "a*": -5, "b*": -4, "C*": 6}, "sunlight_absorbed_by_an_opaque_piece_percent": 41, "daylight_through_a_10_nm_film_percent": 19, "absorption_of_a_small_sphere_in_water_um2_per_um3": {"400 to 700 nm": 14, "700 to 1350 nm": 3.2}, "mean_interband_ε2_from_800_to_2500_nm": 29}, "structure": {"cell": {"a": 7.522}, "sites": [["Sr", "4a", 0, 0, 0], ["Cu", "16e", 0.6254, 0.6254, 0.6254], ["Bi", "4c", 0.25, 0.25, 0.25]], "relaxed_in": "r²SCAN", "starting_structure": "a guess, made by putting other elements into a structure that a learned potential had relaxed, and scaling its cell"}, "ground_state": {"method": "r²SCAN", "program": "dft", "energy_above_hull_meV_per_atom": 323, "magnetic_order": "none"}, "notes_on_the_results": {"notes": ["The mean ε₁ first rises through zero at 0.59 eV, but with an ε₂ of 7.0 that is too damped to count as a plasmon. The lowest zero that is sharp, or has little loss, is the plasmon at 11.50 eV.", "Up to 8 eV, the mean ε₂ of the transitions between bands has local peaks of 52 at 1.3 eV and 28 at 2.4 eV. It first reaches 1 at 0.67 eV. A clear window, in which it stays under 1 just above the plasmon, is looked for only where the plasmon lies under 5 eV.", "Between 0.5 and 5 eV, a small sphere of it in water absorbs with its most prominent peak at 0.58 eV, where its cross-section for each volume is 8.2 μm² per μm³ and ε is −2.4 + 7.4i. By 5 eV that cross-section has risen further, to 81. The sphere's plasmon needs ε₁ near −3.5 and a small ε₂."]}, "run_times": {"this_property": ["r²SCAN single point with independent-particle optics (6 atoms, 8×8×8 k-mesh, 88 bands, k·p interpolation between the k-points): 42 s on 4 vCPUs (AMD EPYC)."]}}